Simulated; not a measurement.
{"material": "amorphous SiO₂/largely crystalline HfO₂ with an oxide layer of 75% Be and 25% In", "family": "dipole layers between amorphous silica and largely crystalline hafnia", "design": {"dopant": "In", "codopant": "Be", "share": 75}, "added_cations_1e14_per_cm2": {"Be": 5.44, "In": 1.81}, "method": "Learned potentials made this structure. NEP89 quenched the two films, and PET-MAD relaxed them, and then, with every mass set to 25 u, melted the middle of the stack at 5000 K, held it at 3200 K for 4.5 ps, cooled it to 1400 K in 9 ps and then to 100 K, and relaxed it. r²SCAN at 500 eV (PAW, Γ point, dipole correction) then relaxed it for up to 12 steps, towards 0.12 eV/Å. Atoms tagged 0 stayed where the potentials put them, and those tagged 2 moved as one body. The undoped stacks' and crystalline oxides' values were calculated beforehand in the DFT code, with the same PAW files. A threshold shift is the vacuum step of a blank, which is the same stack with a layer of HfO₂, less this stack's.", "check_against_measurements": "This method missed its check: for six elements, differences between mean shifts were 0.32 V off, where 0.25 was allowed and predicting no change gives 0.44. That supports a large change's direction, and not its size. The other quantities are unchecked. No measured shift was compared for Be. No measured shift was compared for In.", "limits": "There is no silicon channel, gate metal or fixed charge, and the layer was put at the interface by hand. The potentials have no explicit long-range electrostatics. PET-MAD's energies favour large dipoles more than r²SCAN's do, so it probably exaggerates differences between layers. The slab's free faces can set its gap. The melt's height is fixed by an assumed volume for each oxide, which the added thickness mostly repeats.", "note": "This is one small glass. Its step scatters from glass to glass by 0.6 to 1.2 V, depending on the layer, so only the mean of many is a prediction. A state's shares are as the DFT code divides it among the atoms, and another division would give other shares.", "zero_of_the_shifts": "The blank only adds HfO₂ to HfO₂, which should shift nothing, yet its vacuum step lies 0.26 ± 0.05 V from that of the stack with no layer, for an unknown cause. So the zero of these shifts is unsure by about that much, and those from the blank were mostly more negative than the measured ones.", "threshold_shift_of_all_cells_V": {"mean": 0.143, "standard_error": 0.076, "cells": 128, "mean_from_the_stack_with_no_layer": 0.407}, "r2SCAN": {"vacuum_step_hafnia_less_silica_eV": -1.285, "slab_gap_eV": 3.907, "highest_filled_state_shares": {"O": 0.95, "Si": 0.0, "Hf": 0.05, "Be": 0.0, "In": 0.0}, "lowest_empty_state_shares": {"O": 0.51, "Si": 0.02, "Hf": 0.29, "Be": 0.01, "In": 0.17}, "threshold_shift_V": -0.005, "largest_force_left_eV_per_angstrom": 0.062, "dopants": {"Be": {"effective_coordination_number": 3.15, "oxygen_bond_angstrom": 1.567, "share_of_its_oxygens_on_Si": 0.33, "share_of_its_oxygens_on_Hf": 0.78}, "In": {"effective_coordination_number": 4.65, "oxygen_bond_angstrom": 2.085, "share_of_its_oxygens_on_Si": 0.4, "share_of_its_oxygens_on_Hf": 0.7}}, "Si_O_Si_bridges": 42, "oxygens_on_one_Si": 12, "O_O_bonds": 0}, "structure_from_the_learned_potentials": {"cell_angstrom": [10.5, 10.5, 28.0], "elements": "O O O Si O Si Si Si Si O O O Si O O Si O O Si O Si O O Si O Si O Si O Si O O O O O Si O O Si O Si O O O O O O Si O O O O O O O Si O Si Si Si Si O Si O O O O O Si O O O O Hf O Hf Hf O O O O O O O O O Hf Hf O O O Hf O Hf O O O O Hf O Hf O O O Hf O Hf Hf O O O O Hf Hf Hf O Hf Hf O Hf O O O Hf Hf Hf O O O Hf O Hf O O O O O O O O Hf O O O O Be Be Be In Be O O Be O O O O O In Be O", "tags": "10100111100101111100001100001000111111010101001000010001111010110101010022122122122221112121112222212211211121221221111211112212122111212111122211111111111111111", "positions_angstrom": [[2.38, 4.927, 10.332], [8.64, 5.703, 7.532], [1.8, 9.687, 9.094], [5.654, 4.928, 6.722], [6.681, 10.021, 8.832], [6.117, 0.999, 9.103], [1.121, 4.268, 12.655], [2.724, 6.174, 11.296], [1.373, 4.672, 9.113], [6.353, 4.644, 8.169], [8.553, 8.902, 7.414], [2.004, 3.017, 12.116], [1.719, 0.686, 8.513], [9.582, 2.139, 10.786], [7.593, 6.058, 11.738], [8.505, 0.97, 10.735], [4.876, 0.952, 10.128], [0.638, 0.895, 12.478], [2.967, 1.622, 5.944], [2.766, 3.223, 5.633], [8.082, 9.222, 8.911], [2.188, 3.916, 8.002], [8.056, 7.862, 9.809], [1.784, 1.466, 11.521], [8.873, 7.211, 5.385], [7.969, 4.474, 8.379], [9.904, 9.843, 5.373], [2.728, 4.519, 6.587], [10.329, 4.553, 11.708], [0.227, 0.651, 5.914], [0.451, 7.987, 6.755], [4.494, 1.259, 5.451], [6.484, 3.922, 13.696], [9.02, 10.251, 9.781], [8.266, 4.38, 9.948], [2.739, 8.422, 9.322], [1.625, 1.573, 9.883], [5.04, 9.469, 12.147], [8.563, 2.838, 5.991], [7.859, 1.971, 14.974], [8.208, 5.837, 5.961], [7.26, 1.719, 9.981], [2.876, 1.287, 7.538], [8.254, 0.528, 12.258], [8.455, 3.114, 7.605], [5.592, 3.574, 5.857], [10.325, 6.794, 14.477], [9.53, 8.482, 6.201], [0.432, 0.506, 7.53], [6.58, 5.996, 5.914], [1.726, 0.815, 5.252], [4.229, 6.099, 11.737], [4.114, 5.325, 6.848], [0.811, 6.047, 8.541], [7.326, 1.817, 5.576], [8.338, 7.404, 11.36], [6.711, 9.769, 14.163], [4.245, 10.222, 10.958], [6.07, 8.746, 13.101], [1.43, 6.865, 7.289], [7.929, 3.416, 14.187], [1.761, 5.754, 6.138], [9.609, 3.702, 10.543], [0.11, 3.758, 9.301], [8.563, 4.352, 5.306], [1.667, 5.906, 12.573], [5.712, 1.647, 7.69], [4.134, 9.044, 9.83], [5.797, 2.002, 6.119], [9.858, 7.434, 11.843], [2.737, 7.598, 7.919], [9.898, 2.016, 5.61], [8.181, 3.06, 20.935], [9.655, 10.059, 22.319], [3.028, 1.505, 15.503], [9.657, 3.059, 22.319], [1.818, 8.309, 21.216], [9.522, 0.708, 18.22], [0.451, 4.807, 22.687], [2.931, 6.559, 20.932], [5.6, 7.34, 13.786], [5.652, 6.561, 20.738], [8.51, 1.31, 22.748], [3.259, 4.809, 22.746], [8.179, 6.562, 20.936], [9.166, 6.59, 16.958], [7.774, 4.939, 17.166], [4.832, 7.14, 15.709], [0.45, 8.31, 22.69], [7.794, 9.203, 16.542], [5.651, 10.059, 20.738], [7.863, 10.021, 18.432], [6.162, 0.651, 16.548], [0.013, 6.919, 18.612], [0.404, 3.058, 20.731], [5.699, 1.309, 22.695], [2.933, 3.059, 20.931], [8.51, 8.311, 22.748], [4.405, 3.058, 22.322], [0.37, 9.067, 16.684], [7.068, 1.31, 21.223], [3.258, 1.31, 22.745], [3.807, 7.211, 17.684], [0.341, 1.671, 15.453], [7.07, 4.81, 21.222], [9.089, 3.012, 13.181], [5.643, 2.913, 18.663], [0.64, 10.069, 18.462], [0.402, 10.058, 20.732], [7.063, 4.878, 19.052], [0.402, 6.56, 20.733], [8.511, 4.812, 22.747], [9.456, 8.378, 15.664], [7.066, 8.311, 21.225], [1.82, 4.808, 21.216], [1.491, 1.367, 19.047], [2.898, 5.113, 17.353], [4.042, 0.463, 16.711], [9.64, 4.179, 17.645], [4.402, 10.059, 22.322], [1.555, 4.744, 19.095], [4.177, 1.852, 18.117], [1.187, 6.262, 17.021], [0.023, 5.142, 15.732], [1.819, 1.31, 21.215], [9.655, 6.56, 22.319], [1.62, 8.124, 19.056], [5.7, 4.809, 22.692], [9.322, 9.716, 14.176], [4.403, 6.558, 22.322], [5.654, 3.058, 20.737], [9.816, 1.232, 13.891], [3.583, 5.633, 15.56], [6.707, 3.23, 16.931], [3.257, 8.309, 22.744], [4.509, 4.681, 18.431], [0.45, 1.31, 22.687], [6.941, 1.282, 19.121], [8.543, 4.58, 15.228], [1.64, 3.531, 16.794], [0.558, 3.064, 18.562], [2.93, 10.06, 20.932], [8.179, 10.06, 20.935], [5.698, 8.309, 22.697], [3.004, 0.405, 11.715], [6.458, 9.801, 15.749], [0.177, 6.822, 12.933], [1.719, 2.229, 15.726], [5.62, 6.644, 18.704], [6.928, 1.897, 16.154], [2.243, 7.533, 10.589], [6.346, 6.346, 16.667], [2.838, 8.361, 18.067], [6.834, 8.347, 19.096], [2.725, 9.815, 17.683], [9.537, 8.618, 18.881], [7.509, 8.536, 12.304], [0.894, 4.181, 14.236], [5.906, 5.47, 12.58], [8.092, 9.818, 13.198], [4.911, 9.116, 15.924]]}, "structure_after_r2SCAN": {"cell_angstrom": [10.5, 10.5, 28.0], "elements": "O O O Si O Si Si Si Si O O O Si O O Si O O Si O Si O O Si O Si O Si O Si O O O O O Si O O Si O Si O O O O O O Si O O O O O O O Si O Si Si Si Si O Si O O O O O Si O O O O Hf O Hf Hf O O O O O O O O O Hf Hf O O O Hf O Hf O O O O Hf O Hf O O O Hf O Hf Hf O O O O Hf Hf Hf O Hf Hf O Hf O O O Hf Hf Hf O O O Hf O Hf O O O O O O O O Hf O O O O Be Be Be In Be O O Be O O O O O In Be O", "tags": "10100111100101111100001100001000111111010101001000010001111010110101010022122122122221112121112222212211211121221221111211112212122111212111122211111111111111111", "positions_angstrom": [[2.342, 4.92, 10.353], [8.64, 5.703, 7.532], [1.815, 9.689, 9.093], [5.654, 4.928, 6.722], [6.681, 10.021, 8.832], [6.103, 0.991, 9.104], [1.047, 4.247, 12.686], [2.644, 6.171, 11.322], [1.363, 4.665, 9.114], [6.353, 4.644, 8.169], [8.553, 8.902, 7.414], [1.924, 2.997, 12.131], [1.719, 0.686, 8.513], [9.549, 2.132, 10.818], [7.461, 6.048, 11.695], [8.474, 0.959, 10.745], [4.86, 0.912, 10.13], [0.593, 0.843, 12.491], [2.967, 1.622, 5.944], [2.766, 3.223, 5.633], [8.082, 9.222, 8.911], [2.188, 3.916, 8.002], [8.019, 7.87, 9.817], [1.726, 1.444, 11.529], [8.873, 7.211, 5.385], [7.969, 4.474, 8.379], [9.904, 9.843, 5.373], [2.728, 4.519, 6.587], [10.253, 4.536, 11.748], [0.227, 0.651, 5.914], [0.451, 7.987, 6.755], [4.494, 1.259, 5.451], [6.428, 3.884, 13.704], [9.013, 10.257, 9.78], [8.254, 4.373, 9.947], [2.728, 8.407, 9.33], [1.587, 1.562, 9.888], [4.952, 9.438, 12.192], [8.563, 2.838, 5.991], [7.757, 1.914, 14.996], [8.208, 5.837, 5.961], [7.234, 1.716, 9.992], [2.876, 1.287, 7.538], [8.192, 0.492, 12.259], [8.455, 3.114, 7.605], [5.592, 3.574, 5.857], [10.208, 6.754, 14.5], [9.53, 8.482, 6.201], [0.432, 0.506, 7.53], [6.58, 5.996, 5.914], [1.726, 0.815, 5.252], [4.14, 6.102, 11.798], [4.114, 5.325, 6.848], [0.811, 6.047, 8.541], [7.326, 1.817, 5.576], [8.245, 7.386, 11.367], [6.624, 9.73, 14.197], [4.21, 10.2, 10.973], [5.985, 8.704, 13.138], [1.43, 6.865, 7.289], [7.858, 3.354, 14.215], [1.761, 5.754, 6.138], [9.586, 3.69, 10.549], [0.104, 3.75, 9.323], [8.563, 4.352, 5.306], [1.578, 5.895, 12.589], [5.712, 1.647, 7.69], [4.124, 9.006, 9.856], [5.797, 2.002, 6.119], [9.757, 7.398, 11.872], [2.737, 7.598, 7.919], [9.898, 2.016, 5.61], [8.025, 3.004, 20.966], [9.499, 10.003, 22.351], [2.929, 1.485, 15.544], [9.501, 3.003, 22.351], [1.662, 8.253, 21.248], [9.39, 0.649, 18.24], [0.295, 4.751, 22.718], [2.775, 6.503, 20.963], [5.525, 7.296, 13.834], [5.496, 6.505, 20.769], [8.354, 1.254, 22.779], [3.102, 4.753, 22.777], [8.023, 6.506, 20.967], [9.042, 6.556, 16.962], [7.654, 4.894, 17.199], [4.708, 7.105, 15.744], [0.294, 8.254, 22.721], [7.668, 9.161, 16.57], [5.494, 10.004, 20.77], [7.74, 9.967, 18.464], [6.039, 0.619, 16.566], [-0.121, 6.851, 18.638], [0.248, 3.002, 20.763], [5.543, 1.253, 22.726], [2.777, 3.004, 20.962], [8.354, 8.256, 22.78], [4.248, 3.002, 22.353], [0.241, 9.008, 16.707], [6.912, 1.255, 21.255], [3.101, 1.254, 22.776], [3.668, 7.17, 17.714], [0.243, 1.651, 15.471], [6.913, 4.754, 21.253], [9.041, 2.967, 13.228], [5.529, 2.854, 18.687], [0.51, 10.015, 18.492], [0.246, 10.002, 20.764], [6.938, 4.826, 19.083], [0.246, 6.504, 20.764], [8.355, 4.756, 22.778], [9.328, 8.333, 15.689], [6.91, 8.255, 21.256], [1.664, 4.752, 21.248], [1.351, 1.315, 19.081], [2.778, 5.061, 17.381], [3.917, 0.42, 16.748], [9.529, 4.197, 17.733], [4.246, 10.003, 22.354], [1.44, 4.69, 19.131], [4.052, 1.805, 18.16], [1.068, 6.214, 17.057], [-0.083, 5.108, 15.755], [1.663, 1.254, 21.247], [9.499, 6.504, 22.35], [1.484, 8.061, 19.08], [5.543, 4.753, 22.723], [9.225, 9.677, 14.2], [4.246, 6.502, 22.353], [5.498, 3.003, 20.769], [9.75, 1.177, 13.901], [3.478, 5.581, 15.6], [6.596, 3.185, 16.955], [3.101, 8.253, 22.775], [4.39, 4.642, 18.462], [0.294, 1.254, 22.718], [6.813, 1.231, 19.152], [8.456, 4.503, 15.281], [1.518, 3.49, 16.824], [0.43, 3.017, 18.595], [2.774, 10.004, 20.963], [8.023, 10.004, 20.966], [5.542, 8.253, 22.728], [2.966, 0.404, 11.71], [6.342, 9.765, 15.782], [0.065, 6.788, 12.966], [1.617, 2.208, 15.761], [5.488, 6.592, 18.726], [6.808, 1.858, 16.164], [2.191, 7.529, 10.59], [6.223, 6.297, 16.681], [2.691, 8.311, 18.089], [6.688, 8.296, 19.125], [2.592, 9.768, 17.712], [9.404, 8.554, 18.906], [7.418, 8.508, 12.329], [0.833, 4.169, 14.27], [5.818, 5.426, 12.602], [8.0, 9.796, 13.221], [4.795, 9.078, 15.952]]}, "run_times": ["melt and quench of 2 cells with the learned potential PET-MAD, 64 runs (161 atoms): 4,097 to 6,039 s each on 4 vCPUs (AMD EPYC).", "r²SCAN relaxation, 128 runs (161 atoms): 120 to 942 s each on 16 vCPUs (AMD EPYC, Intel Xeon).", "HSE06 single point, 4 runs (161 atoms): 430 to 622 s each on 16 vCPUs (AMD EPYC)."]}